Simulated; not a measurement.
{"formula": "Li4RuTcO6", "space_group": "C2", "property": "orbital make-up of the electronic states", "method": {"name": "r²SCAN, with Löwdin's projections of the states", "program": "our DFT code", "known_error": "In our tests on 61 crystals, our DFT code and VASP agreed within 0.05 eV on a centre and 1 point on a share nine times in ten, but another choice of orbitals often changes a share by 10 to 60% of itself, and typically moves a centre by 0.1 eV, or by 0.3 for an early metal's d and 0.7 for a metal's p."}, "notes": ["Our DFT code projects the states on free atoms' orbitals, made orthogonal by Löwdin's method, and our own script averages over energy, so counts and shares are approximate.", "A shell's centre is the mean energy of the middle 80% of its filled states, over all its element's atoms, and its marks are the means around their 10% and 90% points. Its count includes its share of the bonds, so a formally empty shell has one too.", "What a shell has below the lowest energy that is counted, as in the 2s bands of N, O and F, is left out, so its count can be short.", "Energies are from the valence-band top, and states are counted down to −12 eV. A shell may have gaps between its marks, so its centre is a mean and needn't be a level. Weight in a distant band can pull a mark far out, and the centre too.", "The shares of the highest filled and the lowest empty state are means over any states that are degenerate with them. Those within 0.3 eV can differ, since a flatter band nearby can outweigh that state.", "The rest of the states lies in shells that aren't named, such as most elements' outer s, or in no orbital, as between the atoms. Most metals' empty p shells aren't projected on, so their neighbours' counts and shares take in part of that weight.", "The remaining notes are on the crystal's structure and ground state.", "r²SCAN can choose the wrong magnetic order, or give one to a crystal that really has none."], "caution": "The crystal's structure or ground state is in some doubt; see the notes after the results.", "values": {"filled_shells": {"Ru 4d": {"electrons_per_atom": 6.1, "centre_eV": -3.65, "lower_mark_eV": -6.8, "upper_mark_eV": -0.3}, "Tc 4d": {"electrons_per_atom": 4.8, "centre_eV": -4.24, "lower_mark_eV": -6.9, "upper_mark_eV": -0.6}, "O 2p": {"electrons_per_atom": 5.0, "centre_eV": -4.27, "lower_mark_eV": -6.6, "upper_mark_eV": -1.9}}, "shares_within_0.3_eV_of_the_valence_band_top_percent": {"Ru 4d": 56, "O 2p": 29, "Tc 4d": 13, "the rest": 2}, "shares_within_0.3_eV_of_the_conduction_band_bottom_percent": {"Ru 4d": 64, "O 2p": 27, "Tc 4d": 6, "the rest": 3}, "shares_of_the_highest_filled_state_percent": {"Ru 4d": 56, "O 2p": 30, "Tc 4d": 12, "the rest": 2}, "shares_of_the_lowest_empty_state_percent": {"Ru 4d": 68, "O 2p": 24, "Tc 4d": 5, "the rest": 3}}, "structure": {"cell": {"a": 5.156, "b": 8.41, "c": 5.201, "beta": 110.01}, "sites": [["Li", "2a", 0, 0, 0], ["Li", "2a", 0, 0.3312, 0], ["Li", "2a", 0, 0.6603, 0], ["Li", "2b", 0, 0.4973, 0.5], ["Ru", "2b", 0, 0.1505, 0.5], ["Tc", "2b", 0, 0.8448, 0.5], ["O", "4c", 0.2447, 0.6699, 0.7242], ["O", "4c", 0.25, 0.4959, 0.2389], ["O", "4c", 0.251, 0.3243, 0.7248]], "relaxed_in": "r²SCAN", "starting_structure": "a calculated one from the Open Quantum Materials Database"}, "ground_state": {"method": "r²SCAN", "program": "our DFT code", "energy_above_hull_meV_per_atom": 6, "magnetic_order": "antiferromagnetic"}, "notes_on_the_results": {"notes": ["The remaining notes are on the crystal's structure and ground state.", "In its magnetic order, a distortion strains the crystal by up to 0.3% and shifts atoms by up to 0.03 Å, which is averaged out in the structure that is given.", "Without a U, the gap in r²SCAN of a compound with moments on an open d shell can be several times too narrow.", "The ground state leaves out spin–orbit coupling, which is strong on Ru, and can change or remove the moments, and with them the order and any gap."]}, "run_times": {"this_property": ["Our DFT code, r²SCAN single point with density of states (24 atoms, 144 k-points, 1,008-point k-mesh for the density of states, spin-polarised): 7.3 min on 16 vCPUs (Intel Xeon)."]}}